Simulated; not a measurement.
{"property": "capture of carriers at a defect's level", "host": "β-Si₃N₄", "formula": "Si3N4", "space_group": "P6_3/m", "defect": "an interstitial C", "symbol": "C_i", "level": "(+1/0)", "method": "Every value is calculated by DFT, and not measured, in our plane-wave PAW DFT code. Each is under its method's name: the screened hybrid HSE06; DD-r²SCAN, which is r²SCAN with a share of 1/ε∞ = 0.248 of unscreened exact exchange; the middle-range hybrid HISS; or plain r²SCAN, whose gap is too narrow. The cell has 168 sites, on r²SCAN's lattice, with one mean-value k-point and smooth cutoffs centred on 480 eV (HSE06 and HISS) and 510 eV (DD-r²SCAN and r²SCAN). Each charge's start came from a search of many sites, shapes and spins in r²SCAN and HSE06. HSE06 relaxed those starts. To find two states that a downhill path joins, one charge's structure is then given the other charge and relaxed. Each method relaxed both states at those spins, and followed each along the line through the minima, with closed shells kept unpolarised. Lower electronic states were searched for at both minima's structures, and not at the other points. The points take a looser SCF tolerance than the default, which moved a test's energy by under 0.2 meV. Where the carrier leaves its orbital on the defect, the difference of the two curves is extended as a straight line. Levels have Kumagai and Oba's correction (Phys. Rev. B 89, 195205), and count from that method's own band edges. The ions beyond the cell are added, as a second vibration that a point charge displaces, to the relaxation energies, Huang–Rhys factors, light, barriers and cross-sections. Cross-sections follow Alkauskas, Yan and Van de Walle (Phys. Rev. B 90, 075202), on each method's anharmonic curves. All take HSE06's electron–phonon coupling with the bands within 26 meV of the edge, uncorrected for the cell's charge, and a point charge's Sommerfeld factor at HSE06's harmonic mean mass. That analysis is by our own code. There is no spin–orbit coupling, dispersion term, vibrational entropy or narrowing of the gap by vibrations.", "lab_check": {"result": "This kind missed most of the marks that were set before it was compared with measurements. Only its levels passed. The figures are HSE06's, mostly for Si, Ge and GaN, and no gate oxide or silicon nitride was checked.", "levels": "Passed in HSE06 and DD-r²SCAN, and missed in the other two. 55 of 57 were found, and missed by 0.13 eV on average (10% of the gap), and by up to 0.67. DD-r²SCAN's missed by 0.13, HISS's by 0.18 and r²SCAN's by 0.28. Differences within a host missed by 0.14 eV, which is 90% of their mean size, though those over 0.2 eV had the right sign in 93% of pairs. The only three in oxides (Ga₂O₃ and ZnO) were all about 0.4 eV too shallow (34 to 71% of their depth). HSE06's gaps of GaN and AlN are 8% too narrow, and the other hybrids' 5 to 16% too wide. Oxides' gaps may be further off.", "relaxation_energies": "Missed. 20 were too large by 0.17 eV on average (53% of the measured mean), as an offset and not a factor, and the other hybrids' were larger still. In GaN about 0.07 eV of that comes from how the measured ones are defined. Changes within a host were good to 28%, and those over 0.1 eV had the right sign in 96% of pairs. Ten phonon energies were 37% too low, largely as they leave out the ions beyond the cell.", "light": "Missed. All 16 energies were too low, by 0.45 eV on average (17%; DD-r²SCAN's missed by 12% and HISS's by 11%) and by up to 1.3 in ZnO, though changes over 0.2 eV within a host all had the right sign. Ten widths in GaN were within 11% on average, but their order was unreliable.", "cross_sections": "Missed badly. 30 of 44 got a value. The 16 that release under three times their relaxation energy were off by a median factor of 10, and by up to 10⁵. The other 14 were off by a median factor of about 6,000, and by up to 10¹⁰ or more, nearly all too low, as were all 7 at attractive centres.", "barriers": "Missed. The cross-sections' own had a value for only 11, which missed by 0.02 eV on average, or as much as their size. Of the 16 classical barriers on the curves, 8 were under 0.1 eV, and the rest were 0.12 to 2.3 eV. So a high barrier or a small cross-section here doesn't show that the real capture is slow."}, "known_error": "A random sample, of 69 levels of 25 defects, was repeated in HSE06 in a cell about twice as large, at one k-point. In gaps over 2 eV the levels moved by 0.3% of the gap on average, the relaxation energies by 1.5% of their mean and the barriers by 5% of theirs. In narrower gaps those were 1.3%, 7% and 27%, the last mostly in a few cases. Cross-sections typically moved under twofold, but at worst by over 10⁵ (in Ge). By the later, fuller set of those repeats, about one in nine distances between the minima, and one in seven Huang–Rhys factors, moved by 10% or more. Searching 26 crossings in all coordinates changed their barriers by about 20% of their mean, and lowered 5 by over 0.1 eV. In a small cell, VASP's HSE06 repeated 172 sums of the two relaxation energies to 0.3% of their mean in the wider gaps, and to 0.5% in the narrower. In one more it ended in another electronic state, and was 55% higher. A barrier that rests on an extended curve is rough. Searching 47 defects again, with three times the random moves, found a state that was over 0.1 eV lower at 5 of their 154 stable charges (3%), all in oxides.", "definitions": "Q is the mass-weighted distance along the straight line from the higher charge's minimum (x = 0) to the lower's (x = 1). A charge's relaxation energy is its energy at the other's structure above its own minimum. Its phonon energy is from the cell's curvature along Q about that minimum, and its Huang–Rhys factor counts the phonons in its relaxation. A barrier on the curves is the least classical energy at which the two states meet, with the carrier at its band's edge. Tunnelling or a crossing off the line can make a real activation energy far lower, and a repulsive centre's field adds to it. Marcus's is (released − λ)²/4λ, for the mean relaxation energy λ, where the two are within twofold. A capture is inverted if it releases more than the final charge's relaxation energy. Light's energies are vertical ones, between the level and that band's edge. They're given where they lie in the gap and both charges keep the carrier on the defect, and don't show that it glows. A width is at half height, for a Gaussian. It takes one vibration along the line for all those in the cell, and so is narrower than they would give wherever soft and stiff ones both take part. A cross-section is for direct capture by many phonons alone, into one final structure, and is the coefficient over √(3kT/m), with the density-of-states mass. It leaves out capture through excited or hydrogen-like states, other vibrations, Auger capture and light, so a real one can be far larger. The carrier is taken to be in its band, though many oxides trap holes by themselves. A host's atom between the sites, with an empty site beside it, has sometimes just swung aside by about 1 Å, with its bonds whole. A small v is a vacancy.", "notes_with_values_in_HSE06_unless_they_name_another_method": ["Some of these results are doubtful; see the notes after them."], "band_gap_eV": {"HSE06": 5.77, "DD-r²SCAN": 6.95, "HISS": 6.62, "r²SCAN": 4.99}, "level_above_valence_band_eV": {"HSE06": 3.02, "DD-r²SCAN": 3.41, "HISS": 3.44, "r²SCAN": 2.27}, "distance_between_the_minima_u½Å": {"HSE06": 3.58, "DD-r²SCAN": 3.62, "HISS": 3.69, "r²SCAN": 3.51}, "longest_move_of_an_atom_Å": {"HSE06": 0.57, "DD-r²SCAN": 0.6, "HISS": 0.62, "r²SCAN": 0.56}, "part_of_each_relaxation_energy_from_ions_beyond_the_cell_eV": 0.21, "states": [{"charge": 1, "net_spin_μB": 1, "structure_in_HSE06": "One C lies between the sites, with 2 N at 1.36 to 1.50 Å and 1 Si at 1.82 Å. Of the host's other atoms, these have drawn apart: Si–N from 1.73 to 2.59 Å.", "relaxation_energy_eV": {"HSE06": 1.44, "DD-r²SCAN": 1.38, "HISS": 1.5, "r²SCAN": 1.22}, "phonon_energy_meV": {"HSE06": 81, "DD-r²SCAN": 79, "HISS": 86, "r²SCAN": 72}, "Huang_Rhys_factor": {"HSE06": 17.0, "DD-r²SCAN": 16.0, "HISS": 17.0, "r²SCAN": 16.0}}, {"charge": 0, "net_spin_μB": 2, "structure_in_HSE06": "One C lies 0.78 Å from a 3-fold site of N, with 1 N at 1.31 Å and 1 Si at 1.71 Å. Of the host's other atoms, these have drawn apart: Si–N from 1.73 to 2.84 Å.", "relaxation_is_a_rough_one_from_an_extended_curve_in": "HSE06, HISS and r²SCAN", "relaxation_energy_eV": {"HSE06": 2.98, "DD-r²SCAN": 3.03, "HISS": 3.4, "r²SCAN": 2.93}, "phonon_energy_meV": {"HSE06": 46, "DD-r²SCAN": 46, "HISS": 47, "r²SCAN": 46}, "Huang_Rhys_factor": {"HSE06": 62.0, "DD-r²SCAN": 62.0, "HISS": 70.0, "r²SCAN": 61.0}}], "electron_capture": {"reaction": "C_i(+1) + e⁻ → C_i(0)", "centre": "attractive", "energy_released_eV": {"HSE06": 2.75, "DD-r²SCAN": 3.54, "HISS": 3.18, "r²SCAN": 2.72}, "barrier_rests_on_an_extended_curve_in": "HSE06, DD-r²SCAN, HISS and r²SCAN", "barrier_on_the_curves_eV": {"HSE06": 0.01, "DD-r²SCAN": "0.0 to 0.2, by where the extension begins", "HISS": 0.01, "r²SCAN": 0.01}, "emitted_light_eV": {"DD-r²SCAN": 0.51}, "absorbed_light_that_frees_the_carrier_eV": {"HSE06": 4.19, "DD-r²SCAN": 4.93, "HISS": 4.68, "r²SCAN": 3.94}, "doubts_on_the_cross_section": "A value over 6.0e-14 cm² passes what s-wave scattering allows at 300 K, so it only shows that the capture is very fast.", "direct_multiphonon_cross_section_at_300_K_cm²": {"HSE06": 6.9e-13, "HISS": 7.7e-13, "r²SCAN": 6.9e-13}, "its_range_among_the_hybrids_in_decades": 0.0, "in_HSE06": {"coupling_eV_per_u½Å": 0.055, "coupling_taken_at": "C_i(0)", "Sommerfeld_factor_at_300_K": 14.0, "coefficient_at_300_K_cm³_per_s": 9.6e-06, "cross_section_cm²": {"150 K": 1.4e-12, "450 K": 4.3e-13}, "its_activation_energy_near_300_K_eV": -0.03}}, "hole_capture": {"reaction": "C_i(0) + h⁺ → C_i(+1)", "centre": "neutral", "energy_released_eV": {"HSE06": 3.02, "DD-r²SCAN": 3.41, "HISS": 3.44, "r²SCAN": 2.27}, "barrier_on_the_curves_eV": {"HSE06": "not found, as the level stops moving", "DD-r²SCAN": "not found, as the level stops moving", "HISS": "not found, as the level stops moving", "r²SCAN": "not found, as the level stops moving"}, "emitted_light_eV": {"HSE06": 1.58, "DD-r²SCAN": 2.02, "HISS": 1.94, "r²SCAN": 1.05}, "its_width_at_0_K_eV": {"HSE06": 0.44, "r²SCAN": 0.44}, "absorbed_light_that_frees_the_carrier_eV": {"DD-r²SCAN": 6.44}, "no_cross_section": "The curves give none."}, "agreement_between_methods": {"the_level_lies": {"in the gap's upper half": "HSE06 and HISS", "in the gap's lower half": "DD-r²SCAN and r²SCAN"}, "the_electron's_capture_is": {"not inverted": "HSE06, HISS and r²SCAN", "inverted": "DD-r²SCAN"}, "the_hole's_capture_is": {"inverted": "HSE06, DD-r²SCAN, HISS and r²SCAN"}, "range_of_λ_among_the_hybrids_as_percent_of_its_mean": 11}, "atoms_in_HSE06": {"orbital_that_takes_the_carrier": "By Löwdin's projections at x = 0.4 and one k-point, which can make like atoms differ, it has 38% on C1 (mostly p), 20% on N2 (mostly p), 9% on N1 (mostly p) and 8% on Si1 (mostly p), and 1% on the half of the atoms that is furthest from the defect.", "bonds_and_near_distances_that_change_most_Å_from_+1_to_0": ["N2–C1 1.500 → 2.509", "Si4–N2 1.915 → 1.739", "Si3–N2 1.893 → 1.737", "Si2–N2 1.892 → 1.772", "Si1–C1 1.824 → 1.715", "Si2–N4 1.697 → 1.752"], "columns": "atom | place at x = 0, in Å from the defect's middle | move to x = 1, in Å | moments at x = 0 and 1, in μB | Bader charges likewise", "nearest_atoms": ["C1 | 0.00 0.00 0.00 | -0.14 0.01 0.55 | 0.51 0.95 | -0.03 -0.37", "N1 | 0.93 0.32 0.95 | 0.08 0.03 0.12 | 0.09 0.26 | -1.99 -2.05", "N2 | 0.31 0.13 -1.46 | 0.12 0.03 -0.43 | 0.06 0.08 | -1.98 -2.36", "Si1 | -1.45 -0.70 0.85 | -0.15 -0.07 0.14 | 0.05 0.16 | 3.15 3.15", "Si2 | -1.36 -0.65 -1.88 | 0.17 0.09 0.06 | 0.02 0.04 | 3.17 3.17", "Si3 | 0.63 1.96 -1.81 | 0.02 -0.08 -0.05 | 0.03 0.02 | 3.16 3.19", "Si4 | 1.87 -0.94 -1.79 | -0.04 0.06 -0.05 | 0.03 0.02 | 3.15 3.18", "N3 | -1.99 -0.11 2.39 | -0.17 -0.09 0.13 | 0.00 0.04 | -2.37 -2.39", "N4 | -2.04 -0.11 -3.33 | 0.04 0.01 0.04 | 0.00 0.00 | -2.39 -2.38"]}, "curves_in_HSE06": {"columns": "x | Q in u½Å | the cell's energy in eV above its own minimum, of C_i(+1) | of C_i(0). Brackets mark a point that the curve leaves out, as one charge's electrons are changing their state there or before it, and a dash one that wasn't obtained.", "points": ["-0.36 | -1.28 | 2.660 | (5.248)", "-0.30 | -1.08 | 1.620 | (4.213)", "-0.19 | -0.69 | 0.494 | (3.078)", "0.00 | 0.00 | 0.000 | (2.443)", "0.20 | 0.72 | 0.202 | 1.998", "0.40 | 1.43 | 0.503 | 1.214", "0.60 | 2.15 | 0.750 | 0.539", "0.80 | 2.86 | 0.972 | 0.133", "1.00 | 3.58 | 1.232 | 0.000", "1.20 | 4.31 | 1.596 | 0.134", "1.43 | 5.13 | 2.184 | 0.592", "1.67 | 5.98 | 3.048 | 1.392", "1.93 | 6.90 | 4.293 | 2.589"]}, "host_crystal": {"primitive_cell_Å": ["0.0000 0.0000 -2.9061", "3.8027 -6.5865 0.0000", "-7.6055 0.0000 0.0000"], "supercell_matrix": [[0, 2, 1], [0, 1, -1], [-4, -1, 0]], "nearest_image_Å": 13.2, "means_over_directions_in_r²SCAN": {"optical_permittivity": 4.02, "static_permittivity": 7.75, "mean_longitudinal_optical_phonon_meV": 130}, "masses_of_one_band_and_valley_in_HSE06": {"electron": {"density_of_states": 0.71, "harmonic_mean": 0.47}, "hole": {"density_of_states": 1.0, "harmonic_mean": 0.96}}}, "notes_on_the_results": {"notes_with_values_in_HSE06_unless_they_name_another_method": ["This C_i(0) lies 1.27 eV above the lowest that was found at that charge, and so is metastable. The level between the two charges' lowest states is at 1.75 eV from the valence band's edge.", "At the other charge's structure C_i(0) has a lower electronic state than the one whose values are given: by 2.33 eV in DD-r²SCAN (net spin 0 μB).", "In HSE06, DD-r²SCAN, HISS and r²SCAN the level stops moving along the line before it reaches the valence band. An excited state, which an extended curve may follow, or other motions could still take it there, so this doesn't show that holes are captured slowly.", "In DD-r²SCAN the range of the electron's barrier includes an extension from a point at which two orbitals seem to mix, which tends to be too high.", "In DD-r²SCAN the carrier changes its orbital on the defect between the minima. The curves keep to one orbital, so barriers beyond that change are less sure.", "In HISS an atom moves by over 0.6 Å, so one straight vibration describes the change only roughly."]}, "run_times": ["HSE06 relaxation and search for lower electronic states in our DFT code, 4 runs (169 atoms): 24 to 45 s each on one H200.", "HSE06 in our DFT code: both charges' relaxations, the points of both curves, and the searches for lower electronic states (169 atoms): 159 s on one H200.", "HSE06 relaxation of the perfect supercell, and band edges in the primitive cell, in our DFT code (168 atoms): 27 s on one H200.", "HSE06 electron–phonon couplings with the band edges in our DFT code (169 atoms): 105 s on one H200.", "DD-r²SCAN in our DFT code: both charges' relaxations, the points of both curves, and the searches for lower electronic states (169 atoms): 183 s on one H200.", "DD-r²SCAN relaxation of the perfect supercell, and band edges in the primitive cell, in our DFT code (168 atoms): 17 s on one H200.", "HISS in our DFT code: both charges' relaxations, the points of both curves, and the searches for lower electronic states (169 atoms): 252 s on one H200.", "HISS relaxation of the perfect supercell, and band edges in the primitive cell, in our DFT code (168 atoms): 37 s on one H200.", "r²SCAN in our DFT code: both charges' relaxations, the points of both curves, and the searches for lower electronic states (169 atoms): 559 s on 32 vCPUs (AMD EPYC).", "r²SCAN relaxation of the perfect supercell, and band edges in the primitive cell, in our DFT code (168 atoms): 12 s on 32 vCPUs (AMD EPYC)."]}